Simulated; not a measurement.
{"formula": "CaAu2GeSe4", "space_group": "I222", "property": "band gap", "method": {"name": "HSE06, without phonons or spin–orbit coupling, but for the values that name the coupling", "program": "dft", "known_error": "In our tests on 150 semiconductors to which it gave 1 to 4 eV, HSE06 missed the measured gap by 0.3 eV on average, and was up to about 1 eV too narrow in ionic ones."}, "notes": ["The change that spin–orbit coupling makes to the gap is from HSE06 made self-consistent with it.", "In our tests on 16 gaps under 4 eV, HSE06 with the coupling was 0.2 eV narrower than measured on average, and it can be 1 eV narrower in an ionic crystal.", "Coordinates of k are in the reciprocal axes of the conventional cell."], "values": {"band_gap_eV": 1.58, "gap_type": "indirect", "valence_top_at": "zone-boundary point k = (0, 0, 1)", "conduction_bottom_at": "Γ", "least_direct_gap_eV": 1.62, "least_direct_gap_at": "zone-boundary point k = (0, 0, 1)", "band_gap_with_spin_orbit_eV": 1.52, "least_direct_gap_with_spin_orbit_eV": 1.58}, "structure": {"cell": {"a": 6.584, "b": 7.136, "c": 8.773}, "sites": [["Ca", "2a", 0, 0, 0], ["Au", "4h", 0.5, 0.2866, 0], ["Ge", "2d", 0, 0.5, 0], ["Se", "8k", 0.2004, 0.3049, 0.1622]], "relaxed_in": "r²SCAN+rVV10", "starting_structure": "a calculated one from the Alexandria database"}, "ground_state": {"method": "r²SCAN+rVV10", "program": "dft", "energy_above_hull_meV_per_atom": 68, "band_gap_eV": 1.14, "band_gap_with_spin_orbit_eV": 1.09, "magnetic_order": "none"}, "run_times": {"this_property": ["HSE06 single point (8 atoms, 4×4×4 k-mesh): 22 s on 16 vCPUs (AMD EPYC).", "HSE06 single point with band energies (8 atoms, 3×3×3 k-mesh, bands at 1 k-point): 17 s on 16 vCPUs (AMD EPYC).", "HSE06+SOC single point with band energies (8 atoms, 3×3×3 k-mesh, bands at 1 k-point): 2.8 min on 16 vCPUs (AMD EPYC).", "Together these used 55 vCPU-minutes."]}}